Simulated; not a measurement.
{"formula": "BiGaV2O8", "space_group": "P-3m1", "property": "relaxed structure and formation energy", "method": {"name": "r²SCAN", "program": "dft", "known_error": "On oxides and halides in our tests, it missed measured formation enthalpies by 0.07 eV per atom and volumes by 1% on average. Its competing phases and elements may have used any of our builds. Put on one zero, their energies agreed within 0.13 meV per atom in nine of ten, but about one magnetic run in fifty ended in another state."}, "notes": ["A learned potential took the relaxation's first steps, and DFT finished it. No distortion of lower symmetry was looked for, except any that an order of spins or orbitals brings, so the crystal may be unstable against one.", "The values with spin–orbit coupling rest on a further run, with no atom moved. All the others leave it out. In our tests on four compounds of Pb, formation energies lay 0.12 eV per atom below measured enthalpies on average without the coupling, and 0.03 below with it.", "The hull is built from a list of measured and predicted phases of these elements, in the same method. Most of those were relaxed by a learned potential and then loosely by DFT, which in a few left the potential's cell as it was.", "In our tests the cohesive energies of 22 transition metals missed by 0.4 eV per atom on average, and a compound carries its elements' errors in proportion.", "Without spin–orbit coupling, which lowers free atoms of Tl, Pb, Bi and Po, the cohesive energy is too high.", "A label such as O1 counts that element's sites, in the structure's order.", "Our list of phases has no other structure of this formula, so none was compared.", "With spin–orbit coupling a gap in r²SCAN is usually too narrow, so it needn't be nearer the real one than the gap without."], "structure": {"cell": {"a": 5.525, "c": 6.265}, "sites": [["Bi", "1a", 0, 0, 0], ["Ga", "1b", 0, 0, 0.5], ["V", "2d", "1/3", "2/3", 0.2249], ["O", "2d", "1/3", "2/3", 0.9656], ["O", "6i", 0.1581, 0.8419, 0.3005]], "relaxed_in": "r²SCAN", "before_relaxation": {"source": "a calculated one from the Alexandria database", "space_group": "P-3m1", "cell": {"a": 5.633, "c": 6.305}, "sites": [["Bi", "1a", 0, 0, 0], ["Ga", "1b", 0, 0, 0.5], ["V", "2d", "1/3", "2/3", 0.2241], ["O", "2d", "1/3", "2/3", 0.962], ["O", "6i", 0.1572, 0.8428, 0.2982]]}}, "values": {"formation_energy_eV_per_atom": -2.145, "energy_above_hull_meV_per_atom": 78, "cohesive_energy_eV_per_atom": 5.24, "band_gap_eV": 3.03, "gap_is_direct": false, "least_direct_gap_eV": 3.21, "density_g_per_cm3": 5.1, "volume_Å3_per_atom": 13.8, "magnetic_order": "none", "formation_energy_with_spin_orbit_eV_per_atom": -2.1, "band_gap_with_spin_orbit_eV": 2.48, "least_direct_gap_with_spin_orbit_eV": 2.65, "dimensions_of_bonding": 3, "is_polar": false, "nearest_neighbours_Å": {"V–O": 1.62, "Ga–O": 1.96, "Bi–O": 2.41}, "neighbours": {"Bi": "6 O at 2.41 Å", "Ga": "6 O at 1.96 Å [GaO₆ octahedron, angles 84 to 96°]", "V": "4 O (1 at 1.62 and 3 at 1.74 Å) [VO₄ tetrahedron, angles 106 to 113°]", "O1": "1 V at 1.62 Å", "O2": "1 V at 1.74 Å, 1 Ga at 1.96 Å (V–O–Ga 156°) and 1 Bi at 2.41 Å"}, "shortest_distances_of_other_pairs_Å": {"Bi–Ga": 3.13, "Bi–V": 3.49, "Ga–V": 3.63}, "lowest_mixture_of_other_formulas": [{"formula": "BiVO4", "space_group": "I4_1/a", "share_of_atoms": 0.5, "formation_energy_eV_per_atom": -2.116, "structure_is_from": "the Materials Project"}, {"formula": "GaVO4", "space_group": "Cmcm", "share_of_atoms": 0.5, "formation_energy_eV_per_atom": -2.331, "structure_is_by_analogy": true}], "energy_above_that_mixture_meV_per_atom": 78}, "notes_on_the_results": {"notes": ["Through its 6 O, Bi shares faces with 2 Ga, and corners with 6 V. Through its 6 O, Ga shares faces with 2 Bi, and corners with 6 V. Through its 4 O, V shares corners with 3 Bi and 3 Ga.", "The formation energy is relative to rhombohedral Bi, α-Ga, bcc V and O₂ molecules.", "No moments survive from a start with parallel spins.", "The band gap is indirect, from H to A. The least direct gap lies at A.", "Without spin–orbit coupling, a wide gap in r²SCAN of an oxide of Bi is typically within about 10% of the measured edge of absorption."]}, "run_times": {"relaxation_and_ground_state": ["The learned potential PET-OMat, first guess at the structure, which DFT may not use (12 atoms): 12 s on 4 vCPUs (AMD EPYC).", "r²SCAN single point, 3 runs (12 atoms): from 8 s (48 k-points) to 11 s (288 k-points) on 4 vCPUs (AMD EPYC), summing to 29 s.", "r²SCAN relaxation (12 atoms, 4×4×4 k-mesh, 7 steps): 16 s on 4 vCPUs (AMD EPYC).", "r²SCAN single point with band energies, 3 runs (12 atoms, 4×4×4 k-mesh): from 7 s (bands at 21 k-points) to 26 s (bands at 79 k-points) on 4 vCPUs, summing to 41 s.", "r²SCAN+SOC single point with band energies, 2 runs (12 atoms, 48 k-points): 7 s (bands at 10 k-points) and 11 s (with a search for the band edges over many further k-points) on 16 vCPUs (AMD EPYC).", "Together these used 11 vCPU-minutes."]}}